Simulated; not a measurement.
{"formula": "BaAg2S2", "space_group": "P-3m1", "property": "infrared spectrum", "method": {"name": "r²SCAN, from the harmonic vibrations at Γ and the Born charges", "program": "dft", "known_error": "In our tests of r²SCAN on 200 measured infrared and Raman lines of 41 crystals, half of the frequencies were within 1.6% and nine in ten within 7%, soft ones worst, but no intensity was compared with a measurement."}, "notes": ["By symmetry, the optical modes are 2A1g + 2Eg, seen in Raman spectra alone; and 2A2u + 2Eu, seen in infrared spectra alone.", "Only a few kinds of bond are examined in naming a mode's motion, so it may also stretch others.", "The lines are at their harmonic, transverse frequencies. Stability away from Γ wasn't calculated. Intensities are areas, averaged over directions and for a mole of the formula as it's written. A relative one has the largest as 100, and is null where symmetry forbids the line. Brackets give the direction of the field that is absorbed. Only the main shares of the kinetic energy are given.", "The remaining notes are on the crystal's structure and ground state.", "A real form can lie above another if it is made at high pressure or temperature. DFT can also misrank two forms, as r²SCAN puts rutile above anatase, and hcp Co above bcc.", "r²SCAN puts Cu's and Ag's filled d levels too high, so such a compound's gap is typically 0.6 to 1.1 eV too narrow, and can close."], "caution": "The crystal's structure or ground state is in some doubt; see the notes after the results.", "values": {"infrared_active_lines": 4, "strongest_line_cm-1": 157, "its_intensity_km_per_mol": 897, "total_intensity_km_per_mol": 1396, "highest_polar_longitudinal_frequency_cm-1": 243, "lines": [{"frequency_cm-1": 52, "symmetry": "Eg", "relative_intensity": null, "raman_active": true, "kinetic_energy": "Ag 94%"}, {"frequency_cm-1": 60, "symmetry": "Eu (⊥ c)", "relative_intensity": 4, "raman_active": false, "kinetic_energy": "Ag 47%, Ba 47%"}, {"frequency_cm-1": 68, "symmetry": "A1g", "relative_intensity": null, "raman_active": true, "kinetic_energy": "Ag 98%"}, {"frequency_cm-1": 112, "symmetry": "A2u (∥ c)", "relative_intensity": 0, "raman_active": false, "kinetic_energy": "Ba 49%, Ag 46%"}, {"frequency_cm-1": 157, "symmetry": "Eu (⊥ c)", "relative_intensity": 100, "raman_active": false, "kinetic_energy": "S 78%, Ba 20%", "motion": "stretches Ag–S"}, {"frequency_cm-1": 167, "symmetry": "A2u (∥ c)", "relative_intensity": 52, "raman_active": false, "kinetic_energy": "S 80%, Ba 18%", "motion": "stretches Ag–S"}, {"frequency_cm-1": 182, "symmetry": "Eg", "relative_intensity": null, "raman_active": true, "kinetic_energy": "S 94%", "motion": "stretches Ag–S"}, {"frequency_cm-1": 256, "symmetry": "A1g", "relative_intensity": null, "raman_active": true, "kinetic_energy": "S 98%", "motion": "stretches Ag–S"}]}, "structure": {"cell": {"a": 4.385, "c": 7.241}, "sites": [["Ag", "2d", "1/3", "2/3", 0.3764], ["Ba", "1a", 0, 0, 0], ["S", "2d", "1/3", "2/3", 0.7441]], "relaxed_in": "r²SCAN", "starting_structure": "a measured one from the Crystallography Open Database"}, "ground_state": {"method": "r²SCAN", "program": "dft", "energy_above_hull_meV_per_atom": 26, "magnetic_order": "none"}, "notes_on_the_results": {"notes": ["The Born charges, as means over directions and each element's atoms, are 1.13 for Ag, 2.78 for Ba and −2.52 for S.", "The remaining notes are on the crystal's structure and ground state.", "The crystal lies 26 meV per atom above another structure of this formula, one from our own calculations in space group R-3."]}, "run_times": {"this_property": ["r²SCAN DFPT Γ-point phonons, permittivity and Born charges with their ground state (5 atoms, 240 k-points, further k-points of its own for the field's response): 23 s on 16 vCPUs (AMD EPYC)."]}}